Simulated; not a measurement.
{"material": "amorphous SiO₂/largely crystalline HfO₂ with an oxide layer of Nb", "family": "dipole layers between amorphous silica and largely crystalline hafnia", "design": {"dopant": "Nb", "codopant": null, "share": 50}, "added_cations_1e14_per_cm2": {"Nb": 7.26}, "method": "Learned potentials made this structure. NEP89 quenched the two films, and PET-MAD relaxed them, and then, with every mass set to 25 u, melted the middle of the stack at 5000 K, held it at 3200 K for 4.5 ps, cooled it to 1400 K in 9 ps and then to 100 K, and relaxed it. r²SCAN at 500 eV (PAW, Γ point, dipole correction) then relaxed it for up to 12 steps, towards 0.12 eV/Å. Atoms tagged 0 stayed where the potentials put them, and those tagged 2 moved as one body. The undoped stacks' and crystalline oxides' values were calculated beforehand in the DFT code, with the same PAW files. A threshold shift is the vacuum step of a blank, which is the same stack with a layer of HfO₂, less this stack's.", "check_against_measurements": "This method missed its check: for six elements, differences between mean shifts were 0.32 V off, where 0.25 was allowed and predicting no change gives 0.44. That supports a large change's direction, and not its size. The other quantities are unchecked. No measured shift was compared for Nb.", "limits": "There is no silicon channel, gate metal or fixed charge, and the layer was put at the interface by hand. The potentials have no explicit long-range electrostatics. PET-MAD's energies favour large dipoles more than r²SCAN's do, so it probably exaggerates differences between layers. The slab's free faces can set its gap. The melt's height is fixed by an assumed volume for each oxide, which the added thickness mostly repeats.", "note": "This is one small glass. Its step scatters from glass to glass by 0.6 to 1.2 V, depending on the layer, so only the mean of many is a prediction. A state's shares are as the DFT code divides it among the atoms, and another division would give other shares.", "zero_of_the_shifts": "The blank only adds HfO₂ to HfO₂, which should shift nothing, yet its vacuum step lies 0.26 ± 0.05 V from that of the stack with no layer, for an unknown cause. So the zero of these shifts is unsure by about that much, and those from the blank were mostly more negative than the measured ones. This layer's mean shift is negative from the blank and positive from the stack with no layer, so the calculation doesn't show which way it moves a threshold.", "threshold_shift_of_all_cells_V": {"mean": -0.194, "standard_error": 0.054, "cells": 128, "mean_from_the_stack_with_no_layer": 0.071}, "r2SCAN": {"vacuum_step_hafnia_less_silica_eV": -1.72, "slab_gap_eV": 3.396, "highest_filled_state_shares": {"O": 0.93, "Si": 0.0, "Hf": 0.03, "Nb": 0.04}, "lowest_empty_state_shares": {"O": 0.33, "Si": 0.0, "Hf": 0.07, "Nb": 0.6}, "threshold_shift_V": 0.093, "largest_force_left_eV_per_angstrom": 0.114, "dopants": {"Nb": {"effective_coordination_number": 4.64, "oxygen_bond_angstrom": 1.922, "share_of_its_oxygens_on_Si": 0.03, "share_of_its_oxygens_on_Hf": 0.76}}, "Si_O_Si_bridges": 47, "oxygens_on_one_Si": 2, "O_O_bonds": 0}, "structure_from_the_learned_potentials": {"cell_angstrom": [10.5, 10.5, 30.0], "elements": "O O O Si O Si Si Si O O O O O O Si O Si Si O O O O O O Si O Si O O Si Si Si O Si O O O Si Si O O O O O O O O Si O O O Si O Si O O O O O O Si O Si O Si O Si O Si O Si O O O O O O O Hf O O O O O O Hf Hf Hf O Hf O Hf O O Hf O O O O O O O O O O Hf O O Hf O O O O Hf O Hf Hf O O O O Hf O Hf O O Hf O O O Hf Hf O O Hf Hf Hf Hf O Hf Hf O O Hf O O O O O O O Nb Nb O O Nb O O O Nb O Nb O O O O Nb Nb O Nb O O", "tags": "1010001111111110011110001100010101011111001110111010111000000010011100001121121121221222111112221212112112221122111122222121122111112122222122211111111111111111111111111111", "positions_angstrom": [[5.641, 7.825, 11.509], [4.009, 0.845, 5.797], [1.096, 1.444, 12.513], [4.506, 9.771, 5.912], [3.148, 3.468, 6.265], [2.521, 4.906, 6.861], [3.164, 4.977, 9.808], [9.114, 2.958, 9.299], [5.307, 10.335, 12.414], [9.617, 5.375, 10.724], [9.101, 2.193, 12.656], [10.193, 9.232, 12.211], [1.654, 5.27, 10.295], [8.517, 7.132, 12.141], [5.202, 1.438, 12.17], [4.399, 2.02, 8.157], [7.486, 9.611, 6.104], [3.956, 2.014, 9.728], [3.666, 1.647, 12.654], [2.788, 1.006, 10.289], [7.613, 9.596, 11.891], [7.993, 0.663, 5.962], [10.472, 0.589, 6.347], [8.596, 8.468, 5.689], [6.088, 9.371, 11.412], [6.965, 5.826, 10.426], [9.773, 7.464, 6.245], [3.448, 8.718, 5.201], [9.188, 4.302, 8.375], [2.45, 0.839, 11.897], [3.411, 1.947, 6.86], [8.216, 5.704, 11.449], [0.634, 7.739, 5.356], [0.118, 2.58, 13.104], [2.069, 1.305, 7.518], [2.306, 9.719, 12.075], [1.258, 7.335, 12.778], [8.837, 8.627, 11.585], [0.414, 4.421, 10.875], [7.943, 2.892, 10.427], [2.666, 6.396, 6.153], [0.243, 10.16, 8.742], [8.991, 8.549, 9.97], [3.413, 3.452, 10.178], [0.589, 4.0, 12.428], [9.349, 5.873, 6.172], [5.871, 9.796, 9.858], [1.169, 8.604, 11.795], [1.057, 8.178, 10.211], [8.902, 1.745, 8.241], [5.294, 1.765, 10.583], [9.834, 4.478, 6.886], [4.264, 5.895, 10.53], [7.803, 2.937, 12.071], [0.068, 3.033, 10.058], [1.863, 9.152, 7.041], [10.144, 7.732, 7.822], [6.03, 9.548, 5.331], [9.42, 3.087, 6.081], [0.948, 4.583, 7.035], [9.185, 1.55, 6.64], [3.348, 5.159, 8.218], [5.624, 6.718, 10.315], [7.209, 9.273, 7.666], [2.166, 7.961, 5.927], [6.468, 2.274, 12.739], [10.387, 8.625, 9.154], [7.836, 4.517, 12.488], [1.078, 0.036, 7.402], [4.611, 9.432, 7.51], [5.838, 8.989, 8.464], [5.655, 7.423, 8.853], [5.524, 0.27, 16.968], [1.246, 7.899, 17.735], [1.761, 4.348, 24.747], [0.264, 9.03, 15.49], [8.113, 2.797, 16.186], [4.2, 0.839, 24.796], [9.924, 0.951, 19.525], [9.297, 4.725, 17.715], [1.796, 2.601, 22.79], [8.797, 0.433, 17.846], [1.76, 0.848, 24.743], [7.012, 7.842, 24.747], [0.717, 0.762, 21.18], [5.637, 4.342, 23.273], [0.389, 4.344, 23.271], [8.306, 6.091, 24.371], [3.208, 1.373, 17.876], [7.163, 2.554, 20.547], [3.092, 2.485, 15.269], [2.001, 6.076, 20.68], [5.903, 0.858, 21.136], [4.202, 4.341, 24.797], [5.637, 0.84, 23.274], [9.45, 0.844, 24.799], [3.239, 0.555, 20.557], [1.798, 9.592, 22.789], [6.598, 1.577, 18.799], [9.453, 4.343, 24.797], [1.016, 4.17, 16.68], [0.662, 7.823, 20.962], [9.769, 2.596, 22.981], [5.85, 6.201, 19.254], [3.369, 6.282, 19.105], [8.304, 9.591, 24.372], [9.774, 9.596, 22.983], [4.521, 2.591, 22.984], [7.256, 9.772, 20.746], [0.873, 1.008, 16.728], [7.047, 6.093, 22.788], [9.772, 6.093, 22.978], [3.068, 4.391, 20.825], [4.716, 7.827, 19.62], [6.194, 7.833, 21.181], [2.368, 2.49, 20.685], [8.303, 2.593, 24.374], [4.522, 9.59, 22.981], [7.048, 9.587, 22.79], [7.012, 4.345, 24.744], [1.762, 7.842, 24.741], [2.166, 6.003, 17.293], [1.798, 6.09, 22.785], [10.085, 7.817, 19.03], [8.383, 4.247, 20.909], [4.522, 6.09, 22.981], [0.386, 0.846, 23.274], [8.449, 0.987, 20.944], [8.86, 2.698, 19.184], [4.283, 2.621, 19.763], [1.922, 9.579, 20.675], [4.737, 0.712, 19.001], [9.454, 7.841, 24.794], [0.504, 4.566, 21.151], [0.389, 7.842, 23.269], [5.64, 7.84, 23.274], [3.053, 6.09, 24.369], [3.052, 2.592, 24.372], [4.202, 7.84, 24.798], [7.181, 5.933, 20.724], [3.054, 9.589, 24.371], [7.046, 2.591, 22.791], [7.009, 0.841, 24.744], [0.165, 7.183, 14.419], [3.694, 9.291, 18.425], [3.248, 7.986, 20.956], [0.812, 5.807, 18.983], [6.169, 8.31, 15.958], [1.58, 6.492, 15.491], [8.919, 6.324, 19.786], [3.269, 4.188, 17.683], [9.821, 4.359, 19.546], [9.707, 4.01, 15.968], [8.987, 9.224, 19.969], [0.06, 2.755, 14.703], [1.349, 9.705, 16.79], [7.756, 0.06, 15.519], [0.836, 2.655, 19.36], [0.803, 9.933, 18.924], [8.001, 8.732, 15.916], [2.963, 9.659, 15.742], [2.266, 2.539, 16.751], [5.898, 4.31, 21.058], [8.676, 7.896, 14.5], [3.899, 7.254, 16.8], [8.875, 8.043, 17.41], [4.625, 4.437, 19.093], [4.482, 8.993, 16.626], [5.986, 9.419, 19.244], [7.409, 1.262, 16.995], [9.577, 5.438, 14.867], [6.008, 3.912, 18.174]]}, "structure_after_r2SCAN": {"cell_angstrom": [10.5, 10.5, 30.0], "elements": "O O O Si O Si Si Si O O O O O O Si O Si Si O O O O O O Si O Si O O Si Si Si O Si O O O Si Si O O O O O O O O Si O O O Si O Si O O O O O O Si O Si O Si O Si O Si O Si O O O O O O O Hf O O O O O O Hf Hf Hf O Hf O Hf O O Hf O O O O O O O O O O Hf O O Hf O O O O Hf O Hf Hf O O O O Hf O Hf O O Hf O O O Hf Hf O O Hf Hf Hf Hf O Hf Hf O O Hf O O O O O O O Nb Nb O O Nb O O O Nb O Nb O O O O Nb Nb O Nb O O", "tags": "1010001111111110011110001100010101011111001110111010111000000010011100001121121121221222111112221212112112221122111122222121122111112122222122211111111111111111111111111111", "positions_angstrom": [[5.723, 7.853, 11.5], [4.009, 0.845, 5.797], [1.138, 1.408, 12.337], [4.506, 9.771, 5.912], [3.148, 3.468, 6.265], [2.521, 4.906, 6.861], [3.198, 4.992, 9.811], [9.159, 2.955, 9.302], [5.43, 10.362, 12.401], [9.657, 5.408, 10.792], [9.216, 2.282, 12.848], [10.344, 9.1, 12.206], [1.689, 5.307, 10.286], [8.463, 7.146, 12.238], [5.284, 1.461, 12.178], [4.399, 2.02, 8.157], [7.486, 9.611, 6.104], [4.024, 2.044, 9.73], [3.725, 1.627, 12.645], [2.898, 0.981, 10.246], [7.739, 9.614, 11.862], [7.993, 0.663, 5.962], [10.472, 0.589, 6.347], [8.596, 8.468, 5.689], [6.202, 9.394, 11.393], [7.005, 5.823, 10.453], [9.773, 7.464, 6.245], [3.448, 8.718, 5.201], [9.188, 4.302, 8.375], [2.541, 0.814, 11.836], [3.411, 1.947, 6.86], [8.241, 5.728, 11.505], [0.634, 7.739, 5.356], [0.303, 2.565, 13.082], [2.069, 1.305, 7.518], [2.427, 9.706, 12.036], [1.673, 7.313, 12.738], [8.936, 8.574, 11.627], [0.458, 4.45, 10.867], [8.072, 2.855, 10.514], [2.666, 6.396, 6.153], [0.243, 10.16, 8.742], [9.081, 8.45, 10.014], [3.436, 3.465, 10.187], [0.712, 3.998, 12.403], [9.349, 5.873, 6.172], [5.92, 9.814, 9.849], [1.326, 8.552, 11.757], [1.17, 8.168, 10.165], [8.902, 1.745, 8.241], [5.362, 1.831, 10.597], [9.834, 4.478, 6.886], [4.302, 5.908, 10.534], [7.915, 2.947, 12.154], [0.128, 3.076, 10.024], [1.863, 9.152, 7.041], [10.144, 7.732, 7.822], [6.03, 9.548, 5.331], [9.42, 3.087, 6.081], [0.948, 4.583, 7.035], [9.185, 1.55, 6.64], [3.348, 5.159, 8.218], [5.67, 6.727, 10.324], [7.209, 9.273, 7.666], [2.166, 7.961, 5.927], [6.563, 2.268, 12.76], [10.442, 8.606, 9.158], [7.889, 4.532, 12.538], [1.078, 0.036, 7.402], [4.611, 9.432, 7.51], [5.838, 8.989, 8.464], [5.655, 7.423, 8.853], [6.714, -0.01, 17.15], [2.337, 7.771, 17.893], [2.903, 4.269, 24.963], [1.312, 8.909, 15.677], [9.173, 2.672, 16.509], [5.342, 0.76, 25.013], [11.06, 0.874, 19.736], [10.473, 4.612, 17.915], [2.938, 2.522, 23.007], [10.093, 0.355, 17.987], [2.902, 0.769, 24.96], [8.154, 7.763, 24.964], [1.857, 0.678, 21.391], [6.779, 4.263, 23.49], [1.531, 4.265, 23.488], [9.448, 6.012, 24.588], [4.482, 1.266, 17.984], [8.224, 2.53, 20.663], [4.42, 2.387, 15.396], [3.098, 5.986, 20.882], [7.023, 0.787, 21.321], [5.344, 4.262, 25.014], [6.779, 0.761, 23.491], [10.592, 0.764, 25.016], [4.351, 0.426, 20.711], [2.94, 9.513, 23.006], [7.778, 1.349, 18.944], [10.595, 4.264, 25.014], [2.18, 3.938, 16.713], [1.773, 7.718, 21.131], [10.911, 2.516, 23.198], [6.936, 6.126, 19.444], [4.481, 6.164, 19.357], [9.446, 9.511, 24.589], [10.916, 9.517, 23.2], [5.662, 2.511, 23.2], [8.401, 9.71, 20.965], [2.144, 0.949, 16.782], [8.189, 6.014, 23.005], [10.914, 6.014, 23.194], [4.23, 4.284, 20.98], [5.825, 7.739, 19.842], [7.299, 7.727, 21.398], [3.484, 2.353, 20.9], [9.444, 2.514, 24.591], [5.664, 9.51, 23.198], [8.19, 9.508, 23.007], [8.154, 4.266, 24.961], [2.904, 7.762, 24.957], [3.338, 5.94, 17.446], [2.94, 6.01, 23.002], [11.168, 7.713, 19.179], [9.48, 4.164, 21.118], [5.664, 6.011, 23.198], [1.528, 0.767, 23.49], [9.55, 0.921, 21.091], [10.028, 2.616, 19.399], [5.386, 2.493, 19.962], [3.018, 9.473, 20.881], [5.895, 0.556, 19.208], [10.596, 7.762, 25.01], [1.656, 4.458, 21.358], [1.531, 7.763, 23.486], [6.782, 7.761, 23.491], [4.195, 6.011, 24.586], [4.194, 2.513, 24.589], [5.344, 7.761, 25.014], [8.272, 5.835, 20.926], [4.196, 9.51, 24.588], [8.188, 2.512, 23.008], [8.151, 0.762, 24.961], [1.236, 7.052, 14.631], [4.852, 9.177, 18.602], [4.347, 7.904, 21.168], [1.961, 5.674, 19.167], [7.211, 8.115, 15.979], [2.769, 6.384, 15.622], [10.031, 6.223, 19.978], [4.538, 4.113, 17.84], [10.926, 4.286, 19.747], [10.842, 3.847, 16.161], [10.114, 9.135, 20.139], [0.626, 2.646, 14.661], [2.43, 9.616, 16.938], [8.952, -0.166, 15.704], [2.025, 2.536, 19.542], [1.951, 9.839, 19.088], [9.048, 8.493, 16.024], [4.048, 9.467, 15.926], [3.571, 2.436, 16.87], [6.959, 4.28, 21.383], [9.751, 7.674, 14.602], [5.056, 7.102, 17.078], [9.919, 7.899, 17.569], [5.716, 4.34, 19.422], [5.61, 8.861, 16.782], [7.122, 9.301, 19.488], [8.612, 1.058, 17.183], [10.7, 5.337, 15.164], [7.398, 3.755, 19.026]]}, "run_times": ["melt and quench of 2 cells with the learned potential PET-MAD, 64 runs (172 atoms): 2,460 to 5,323 s each on 4 vCPUs (AMD EPYC, Intel Xeon).", "r²SCAN relaxation, 128 runs (172 atoms): 103 to 619 s each on 16 vCPUs (AMD EPYC, Intel Xeon).", "HSE06 single point, 4 runs (172 atoms): 422 to 573 s each on 16 vCPUs (AMD EPYC)."]}